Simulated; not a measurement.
{"formula": "Cs4AuI3", "space_group": "Cmmm", "property": "refractive index and optical absorption", "method": {"name": "r²SCAN+rVV10 by independent particles, moved to HSE06's gap, without excitons, local fields, phonons or spin–orbit coupling", "program": "dft", "known_error": "In our tests on 54 crystals with direct gaps over 1.2 eV, it missed the refractive index measured below the gap by 3% on average, while Abbe numbers were about a quarter too high, and absorption near the edge was often only half the measured."}, "notes": ["The onsets share the error of HSE06's gap. In our tests on 150 semiconductors to which it gave 1 to 4 eV, HSE06 missed the measured gap by 0.3 eV on average, and was up to about 1 eV too narrow in ionic ones.", "Coordinates of k are in the reciprocal axes of the conventional cell.", "The remaining notes are on the crystal's structure and ground state.", "In our tests on compounds of Rh, Ir, Pd, Pt or Au with oxygen or a halogen, the gap in r²SCAN+rVV10 was typically 30 to 50% narrower than HSE06's, which may itself be too wide."], "values": {"refractive_index_at_long_wavelengths": 1.79, "electronic_permittivity": 3.22, "refractive_index_at_589_nm": 1.86, "birefringence_at_long_wavelengths": 0.001, "birefringence_at_589_nm": 0.002, "abbe_number": 16, "onset_of_direct_absorption_at_1_per_μm_eV": 4.04, "onset_above_band_gap_eV": 0.05, "onset_of_direct_absorption_at_10_per_μm_eV": 4.06, "direct_absorption_at_589_nm_per_μm": 0, "efficiency_of_an_ideal_solar_cell_0.5_μm_thick_by_direct_absorption_percent": 0.0}, "structure": {"cell": {"a": 10.69, "b": 15.109, "c": 5.342}, "sites": [["Cs", "4g", 0.2615, 0, 0], ["Cs", "4j", 0, 0.2564, 0.5], ["Au", "2c", 0.5, 0, 0.5], ["I", "2d", 0, 0, 0.5], ["I", "4e", 0.25, 0.25, 0]], "relaxed_in": "r²SCAN+rVV10", "starting_structure": "a calculated one from the Alexandria database"}, "ground_state": {"method": "r²SCAN+rVV10", "program": "dft", "energy_above_hull_meV_per_atom": 66, "magnetic_order": "none"}, "notes_on_the_results": {"notes": ["Every transition is moved up by 0.30 eV, which makes the least direct gap 4.04 eV, as in HSE06. The band gap in HSE06 is 3.99 eV, and without phonons nothing is absorbed between the two.", "The transition across r²SCAN+rVV10's least direct gap, at a point near k = (0.25, 0.06, 0.5), is allowed: its Kane energy 2|p|²/m is 1.72 eV, as a mean over polarisations (0.00 along a, 0.00 along b and 5.2 along c).", "The polarisations' onsets lie close together: their spread, from where one reaches 1 per μm to where all do, is 0.04 eV.", "Up to 11 eV, the mean ε₂, smoothed by 0.1 eV, has peaks of 3.7 at 4.7 eV, 2.9 at 5.5 eV, 3.0 at 6.9 eV and 3.6 at 7.7 eV.", "Spin–orbit coupling, which is left out, narrows the band gap by 0.05 eV, but hardly changes the least direct one."]}, "run_times": {"this_property": ["HSE06 single point with band energies (8 atoms, 12 k-points, bands at 8 k-points): 19 s on 16 vCPUs (Intel Xeon).", "r²SCAN+rVV10 single point with independent-particle optics (8 atoms, 54 k-points, 123 bands, k·p interpolation between the k-points): 83 s on 4 vCPUs (Intel Xeon).", "r²SCAN+rVV10 single point with independent-particle optics (8 atoms, 54 k-points, 1 k-point for the optics, 31 empty bands): 44 s on 4 vCPUs (Intel Xeon).", "Together these used 14 vCPU-minutes."]}}